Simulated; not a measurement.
{"formula": "PrRu4P12", "space_group": "Im-3", "property": "the thermal expansion, the Grüneisen parameter, and the volume and bulk modulus when warm", "method": {"name": "quasi-harmonic phonons, starting from the crystal as relaxed in r²SCAN", "program": "The DFT code; the learned potential PET-OMat", "settings": {"functional": "PBEsol", "axes": false}, "run_in": "PBEsol", "by_quantity": ["bulk modulus: PBEsol, Reuss's bound at 300 K, on the crystal relaxed again in that", "Grüneisen parameter, linear thermal expansion: PBEsol, quasi-harmonic to first order, at 300 K, on the crystal relaxed again in that", "heat capacity: PBEsol, quasi-harmonic to first order, at constant pressure, with the electrons' part, if any, at 300 K, on the crystal relaxed again in that", "mean linear thermal expansion: PBEsol, quasi-harmonic to first order, on the crystal relaxed again in that"], "in_general": "Phonons at a few wavevectors are calculated with the crystal pulled and pushed, after relaxing it in the chosen functional. Grüneisen's relation gives the expansion, at the volume of 0 K. Further anharmonicity and magnetic disorder are left out. For 50 simple crystals at 300 K, PBEsol and r²SCAN were typically 5–10% off measurement, and one time in ten a quarter off (Adachi, 2009; Corruccini and Gniewek, 1961; others). The DFT code gives the forces and stresses. Our own scripts take the compliance and the phonons by finite differences, and sum over the modes. Learned potentials, on structures that they relaxed, usually guide the choice of wavevectors and swelling.", "caveats": ["Learned potentials only chose its wavevectors and screened its stability.", "This first-order formula was chosen here over the full quasi-harmonic one because it matched measured expansions better, and this crystal may have been among those compared.", "Our PAW files hold the 4f electrons of Pr in the core, as those of a trivalent ion, so its 4f moments and levels are left out unless a method treats that shell by name."]}, "structure": {"cell": {"a": 8.079}, "sites": [["Pr", "2a", 0, 0, 0], ["Ru", "8c", 0.25, 0.25, 0.25], ["P", "24g", 0, 0.1436, 0.3581]], "relaxed_in": "r²SCAN", "starting_structure": "a calculated one from the Materials Project"}, "values": {"mean_linear_thermal_expansion_at_300_K_by_PBEsol_in_10⁻⁶/K": 6.4, "mean_linear_thermal_expansion_from_300_to_1000_K_by_PBEsol_in_10⁻⁶/K": 7.2, "mean_Grüneisen_parameter_at_300_K_by_PBEsol": 1.45, "thermal_pressure_coefficient_at_300_K_by_PBEsol_in_MPa/K": 3.36, "Reuss_bulk_modulus_at_300_K_by_PBEsol_in_GPa": "173.8 (and 179.3 at 0 K without vibrations)", "heat_capacity_at_constant_pressure_at_300_K_by_PBEsol_in_J/(K·mol_of_atoms)": 21.4, "volume_at_300_K_with_vibrations_by_PBEsol_in_Å³_per_atom": "15.33 (and 15.21 without them)", "mean_linear_thermal_expansion_at_300_K_in_the_full_quasi-harmonic_approximation_by_PBEsol_in_10⁻⁶/K": 6.5, "share_of_the_positive_part_of_the_expansion_at_300_K_that_modes_with_a_negative_Grüneisen_parameter_cancel_by_PBEsol_in_%": 0}, "notes_on_the_results": {"notes": ["Thermal expansion, quasi-harmonic to first order, in the DFT code with PBEsol, after relaxing the crystal again in that method, to 15.21 Å³ per atom. The phonons are frozen waves at one special wavevector, in a supercell of 34 atoms, with the crystal pulled and pushed by up to 0.8%. The wavevectors were chosen by the learned potential PET-OMat, which gives 7.5 × 10⁻⁶/K for the mean coefficient, on a structure that the potential relaxed and DFT didn't. In our tests such a set typically missed a denser one's mean coefficient by 1%, and one time in ten by 4%.", "At 300 K the mean linear coefficient is 6.4 × 10⁻⁶/K. The mean coefficient is 2.4 at 100 K, 5.2 at 200 K, 6.9 at 400 K, 7.1 at 500 K, 7.4 at 700 K, 7.6 at 1000 K and 7.7 at 1300 K, and averages 7.2 from 300 to 1000 K. The modes and the stiffness are kept as at 0 K, so a real crystal's coefficient usually rises further when hot.", "At 300 K the coefficient is the mean Grüneisen parameter, 1.45, times the heat capacity, 2.31 J/(K cm³), over three times the bulk modulus, 176.0 GPa by Reuss's bound, all at the volume that zero-point motion gives at 0 K. The first two multiply to the thermal pressure coefficient, by which the pressure rises at fixed volume: 3.36 MPa/K. The full quasi-harmonic approximation, which lets the crystal soften as it swells and here, as a simplification, takes each frequency as a straight line in the strain, gives 6.5 × 10⁻⁶/K, which is no surer.", "The lowest third of the modes, at 166 cm⁻¹ on average and with 44% of their kinetic energy on Ru, have a Grüneisen parameter of 1.20, and add 1.9 × 10⁻⁶/K to the mean coefficient. For the middle third (302 cm⁻¹, 78% on P) those are 1.45 and 2.1, and for the highest (389 cm⁻¹, 95% on P) 1.78 and 2.3. In our test, a finer set of wavevectors typically moved such a parameter by under 0.1, but by up to 0.4, and a frequency by up to 6%. No mode at these wavevectors has a negative Grüneisen parameter.", "Zero-point motion changes the static crystal's volume by +0.48%, and warming to 300 K by a further +0.32%, which makes 15.33 Å³ per atom. That takes the bulk modulus from the static crystal's 179.3 GPa to 173.8. The heat capacity at 300 K is 21.2 J/(K·mol of atoms) at constant volume, and 21.4 at constant pressure. Of each, 0.1 is the electrons'.", "The calculated modes' frequencies follow, in cm⁻¹ at the volume of 0 K, with each one's Grüneisen parameter under an even pressure in brackets. At H: 3 × 77 (3.10), 3 × 133 (0.66), 3 × 159 (0.49), 3 × 205 (0.62), 208 (1.33), 3 × 218 (0.98), 3 × 235 (1.26), 2 × 240 (1.66), 3 × 275 (0.46), 3 × 310 (1.38), 2 × 339 (2.10), 3 × 343 (2.01), 3 × 360 (1.66), 3 × 362 (1.96), 371 (1.81), 2 × 375 (1.27), 3 × 379 (1.70), 400 (2.13), 2 × 406 (2.15), 3 × 407 (1.91), 474 (1.05).", "In DFT the crystal is stable at the wavevectors that were calculated, near the volume that zero-point motion gives it, and hasn't been tested elsewhere. The electrons are smeared by 0.25 eV, which can hide an instability that comes from states near the Fermi level. The crystal is stable throughout the zone in the learned potential PET-OMat, on a structure that the potential relaxed and DFT didn't. Left out are defects, melting and other changes of phase, and any anharmonicity beyond the modes' shift with strain."], "on_the_method": {"caveats": ["The wavevectors were chosen by the learned potential PET-OMat, which gives 7.5 × 10⁻⁶/K for the mean coefficient, on a structure that the potential relaxed and DFT didn't. In our tests such a set typically missed a denser one's mean coefficient by 1%, and one time in ten by 4%.", "For the middle third (302 cm⁻¹, 78% on P) those are 1.45 and 2.1, and for the highest (389 cm⁻¹, 95% on P) 1.78 and 2.3. In our test, a finer set of wavevectors typically moved such a parameter by under 0.1, but by up to 0.4, and a frequency by up to 6%."]}}, "run_times": {"this_calculation": ["PBEsol single point, 12 runs (17 atoms): from 3 s (32 k-points) to 12 s (6×6×6 k-mesh) on 4 vCPUs, summing to 1.7 min.", "PBEsol single point, 6 runs (34 atoms, 48 k-points): 11 to 22 s each on 16 vCPUs, summing to 84 s.", "PBEsol relaxation (17 atoms, 6×6×6 k-mesh, 6 steps): 38 s on 16 vCPUs (AMD EPYC).", "The learned potential PET-OMat, relaxation, and quasi-harmonic phonons in supercells (17-atom unit cell): 97 s on 4 vCPUs (AMD EPYC).", "Together these used 46 vCPU-minutes."]}}